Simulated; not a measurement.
{"formula": "LaY2Pd", "space_group": "P4/mmm", "property": "plasma frequency and Fermi velocity", "method": {"name": "r²SCAN", "program": "The DFT code and BoltzTraP2 26.3.1", "known_error": "In our tests on 28 metals, its plasma frequencies missed the measured ones by 13% in the median and were mostly too high, most of all in the magnets Fe and FeSn, at 1.7 and 2.6 times the measured."}, "notes": ["BoltzTraP2 interpolated the bands from 180 irreducible k-points. The sums over the Fermi surface are at 300 K, without spin–orbit coupling. The plasma frequency is Drude's, unscreened. All electrons are taken to have one mean free path λ, which isn't calculated. Correlations that make electrons heavier are left out.", "These are the figures of the magnetic order that is given, and can change much with that order."], "caution": "The crystal's structure or ground state is in some doubt; see the notes after the results.", "values": {"plasma_frequency_eV": 3.21, "rms_fermi_velocity_1e5_m_per_s": 4.37, "resistivity_times_mean_free_path_1e-16_ohm_m2": 21.4, "lowest_plasma_frequency_eV": 2.35, "highest_plasma_frequency_eV": 3.56, "resistivity_times_mean_free_path_along_best_axis_1e-16_ohm_m2": 17.7, "resistivity_times_mean_free_path_along_worst_axis_1e-16_ohm_m2": 37.0}, "structure": {"cell": {"a": 3.606, "c": 8.658}, "sites": [["La", "1a", 0, 0, 0], ["Y", "2h", 0.5, 0.5, 0.3083], ["Pd", "1b", 0, 0, 0.5]], "relaxed_in": "r²SCAN", "starting_structure": "a calculated one from the Alexandria database"}, "ground_state": {"method": "r²SCAN", "program": "dft", "energy_above_hull_meV_per_atom": 52, "magnetic_order": "antiferromagnetic"}, "notes_on_the_results": {"notes": ["The plasma frequency is 3.56 eV in the ab plane and 2.35 along c, with a root mean square of 3.21. On their own k-mesh, these sums have 0.58 states per eV and atom at the Fermi level.", "The resistivity times λ is 17.7 × 10⁻¹⁶ Ω m² in the ab plane and 37.0 along c, with a harmonic mean of 21.4.", "The remaining notes are on the crystal's structure and ground state.", "Another structure of this formula, one from Alexandria in space group Pnma, lies 41 meV per atom below the crystal.", "DFT often gives a metal weak moments that the real one lacks, so this one's may not be real."]}, "run_times": {"this_property": ["r²SCAN single point with band energies, 3 runs (4 atoms, 1,960 k-points, spin-polarised): from 20 s (bands at 75 k-points) to 39 s (bands at 320 k-points) on 16 vCPUs, summing to 84 s.", "BoltzTraP2, band interpolation and Boltzmann transport, 2 runs (4 atoms, 10 bands): 5 s (75 irreducible k-points) and 5 s (180 irreducible k-points) on 4 vCPUs (AMD EPYC).", "Together these used 23 vCPU-minutes."]}}